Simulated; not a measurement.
{"reaction": "Cu(guan)2 → Cu(guan) + guan", "what": "Loss of guan from bis(N,N'-diisopropyl-2-dimethylamidoguanidinato)copper as a radical, in the gas", "ligands": {"guan": "N,N'-diisopropyl-2-dimethylamidoguanidinato"}, "about": "Each species is calculated as one uncharged molecule in vacuum, in its lowest form found, whatever its form in a real solid, liquid or vapour. Molecules are chosen to fill series, and some have never been made.", "series": ["Loss of guan from M(guan)2 as a radical, in the gas", "Loss of X from CuX2 as a radical, in the gas"], "method": {"program": "The DFT code, in Gaussian basis sets, with all electrons and scalar relativity (X2C).", "structures": "Shapes, conformers and spins were searched with the learned potential OrbMol-v2. The lowest few of each spin were then relaxed in PBE0-D3(BJ), which also gave the harmonic vibrations. That used x2c-TZVPPall on C and H, and the energies' basis on other atoms.", "energies": "Single points on those structures, each with a search for lower electronic states, in x2c-TZVPPall (quadruple zeta from K on) with added diffuse functions, and with no counterpoise correction. Open shells are unrestricted, and so is a singlet where that lowers it. Each species has the spin that is lowest in ωB97M-V, which is the main method. ωB97M(2) is a double hybrid. Its second-order term can fail badly for a partly filled d shell, above all in the first row.", "thermal_terms": "An ideal gas at 1 bar, of rigid rotors with PBE0-D3(BJ)'s unscaled harmonic vibrations. The entropy of modes under about 100 cm⁻¹ is damped by Grimme's formula. Only one conformer counts, so entropies and free energies of floppy molecules are rough. All the methods share these terms, and the spin–orbit shift.", "charges_and_bond_orders": "Intrinsic charges and spin populations come from the DFT code's own form of intrinsic atomic orbitals, and bond orders are Wiberg–Mayer indices in similar orbitals.", "spin_orbit_coupling": "Only degenerate radicals' first-order lowering is counted, from their PBE0 orbitals, or for a free atom from the DFT code's built-in PBE atom."}, "check_against_measurements": "This reaction counts as unchecked, as the check had too few cases like it. On 30 measured transition metals' bond enthalpies (nearly all to F, Cl or methyl, and none of them to Zr or Hf), ωB97M-V is off by a mean of 18 kJ/mol (4.8%), and passes the marks that were set beforehand.", "check_of_the_search": "Of 139 random reactions that were searched again, with 2.5 times the effort and other random starts, 0 of 263 species and 2 of 32 saddles came out over 4 kJ/mol lower. The largest fall in a barrier was 41 kJ/mol (13%). The reaction enthalpies moved by a mean of 0.1 kJ/mol (0.04%). That leaves out 1 whose repeat hadn't ended.", "products_less_reactants": {"enthalpy_at_298_K_kJ_per_mol": {"ωB97M-V": 282.6, "PBE0-D3(BJ)": 291.4, "r²SCAN-D4": 304.1, "ωB97M(2)": 271.3}, "agreement": "The 4 values agree on its sign. They span 33 kJ/mol, or 12% of ωB97M-V's.", "its_parts_kJ_per_mol": {"ωB97M-V electronic energy": 294.3, "spin–orbit shift": 0.0, "PBE0-D3(BJ) zero-point energy": -11.5, "heating to 298 K": -0.2}, "PBE0-D3(BJ)_entropy_at_298_K_J_per_mol_K": 219, "ωB97M-V_Gibbs_energy_at_1_bar_kJ_per_mol": {"298 K": 217, "500 K": 171, "700 K": 126}, "D3(BJ)_dispersion's_part_of_PBE0's_value_kJ_per_mol": 38.2}, "the_broken_bond_in_PBE0-D3(BJ)": {"ligand": "guan", "binds": "by 2 of its 2 possible donor atoms", "distances_Å": {"Cu–N": [1.99, 2.007]}, "sum_of_those_bonds'_orders": 0.64, "ligand's_intrinsic_charge_e": -0.57, "ligand's_Bader_charge_e": -0.52, "electronic_energy_to_part_the_unrelaxed_fragments_kJ_per_mol": 391, "their_relaxation_afterwards_kJ_per_mol": {"the rest": -7, "the ligand": -81}}, "ceilings_on_the_rate": {"method": "A rough ceiling, as no path was searched: the equilibrium constant, times the rate at which the two products would rejoin if every collision of hard spheres 5 Å across did so, and at most kT/h. A barrier to rejoining, a change of spin or the need to line up makes the real rate lower, perhaps by powers of ten. It's the forward rate alone, in the high-pressure limit, so a small molecule at a reactor's pressure can be far slower, and a surface far faster. The rates aren't checked against measurements, and an error of 10 kJ/mol changes one 8-fold at 300 °C. The methods share their entropies, whose error can be tenfold too, and isn't in the spread.", "200 °C": {"log10_of_the_rate_per_s": {"ωB97M-V": -10.0, "PBE0-D3(BJ)": -11.0, "r²SCAN-D4": -12.4, "ωB97M(2)": -8.8}, "spread_across_methods_in_powers_of_ten": 3.6, "in_ωB97M-V": {"set_by": "the products' parting", "ΔH_kJ_per_mol": 281, "log10_of_the_prefactor_of_exp(−ΔH/RT)_per_s": 21.0}}, "300 °C": {"log10_of_the_rate_per_s": {"ωB97M-V": -4.6, "PBE0-D3(BJ)": -5.4, "r²SCAN-D4": -6.5, "ωB97M(2)": -3.5}, "spread_across_methods_in_powers_of_ten": 3.0, "in_ωB97M-V": {"set_by": "the products' parting", "ΔH_kJ_per_mol": 280, "log10_of_the_prefactor_of_exp(−ΔH/RT)_per_s": 20.9}}, "400 °C": {"log10_of_the_rate_per_s": {"ωB97M-V": -0.7, "PBE0-D3(BJ)": -1.4, "r²SCAN-D4": -2.4, "ωB97M(2)": 0.1}, "spread_across_methods_in_powers_of_ten": 2.5, "in_ωB97M-V": {"set_by": "the products' parting", "ΔH_kJ_per_mol": 278, "log10_of_the_prefactor_of_exp(−ΔH/RT)_per_s": 20.9}}}, "species": [{"species": "Cu(guan)2", "name": "bis(N,N'-diisopropyl-2-dimethylamidoguanidinato)copper", "formula": "C18H40CuN6", "spin": "doublet", "⟨S²⟩_in_ωB97M-V": 0.753, "starts_relaxed": {"by the learned potential": 60, "by DFT, until clearly higher": 2}, "in_PBE0-D3(BJ)": {"bonds_to_the_centre": [{"ligand": "guan", "count": 2, "binds": "by 2 of its 2 possible donor atoms", "distances_Å": {"Cu–N": [1.99, 2.007]}, "sum_of_those_bonds'_orders": 0.64, "ligand's_intrinsic_charge_e": -0.57}], "angles_degrees": {"N–Cu–N": [67, 114, 165, 170]}, "centre's_charge_e": {"intrinsic": 1.14, "Bader": 1.05}, "centre's_intrinsic_spin_population": 0.62, "dipole_moment_D": 0.45, "highest_filled_level_eV": -5.51, "orbital_gap_eV": 4.52, "zero_point_energy_kJ_per_mol": 1522.2, "entropy_at_298_K_J_per_mol_K": 834, "strongest_harmonic_infrared_bands_[cm⁻¹,km/mol]": [[1550, 791], [1589, 881], [3007, 316], [3049, 274], [3123, 245]], "atoms_Å": "Cu 0.000 0.000 0.000; C 0.684 2.783 -2.082; C 1.807 2.273 -1.185; C 1.918 3.116 0.069; N 1.583 0.886 -0.817; C 1.664 -0.083 -1.734; N 2.656 -0.137 -2.680; C 3.975 0.368 -2.415; C 2.437 -0.674 -3.995; N 0.695 -0.976 -1.610; C 0.849 -2.379 -1.941; C 0.791 -3.205 -0.661; C -0.218 -2.836 -2.924; H 0.853 3.821 -2.379; H 0.602 2.177 -2.987; H -0.271 2.729 -1.553; H 2.746 2.374 -1.742; H 2.102 4.163 -0.179; H 2.732 2.760 0.703; H 0.991 3.053 0.640; H 4.720 -0.399 -2.655; H 4.062 0.617 -1.360; H 4.208 1.259 -3.011; H 2.764 0.051 -4.749; H 1.377 -0.862 -4.142; H 2.987 -1.607 -4.167; H 1.834 -2.542 -2.396; H 1.593 -2.912 0.020; H -0.161 -3.036 -0.151; H 0.889 -4.272 -0.873; H -1.211 -2.655 -2.509; H -0.126 -3.903 -3.138; H -0.156 -2.291 -3.868; C -3.366 -2.239 -0.328; C -3.072 -0.785 0.010; C -3.122 0.076 -1.246; N -1.775 -0.637 0.640; C -1.593 -0.018 1.800; N -2.503 -0.031 2.827; C -3.348 -1.164 3.086; C -2.634 1.075 3.735; N -0.426 0.622 1.860; C 0.366 0.632 3.079; C 0.808 2.033 3.472; C 1.578 -0.275 2.899; H -2.597 -2.632 -0.993; H -3.378 -2.866 0.565; H -4.332 -2.338 -0.828; H -3.850 -0.423 0.694; H -2.333 -0.230 -1.938; H -4.085 -0.018 -1.755; H -2.965 1.127 -0.998; H -3.041 -1.999 2.462; H -4.407 -0.952 2.893; H -3.253 -1.466 4.135; H -3.687 1.371 3.807; H -2.283 0.835 4.745; H -2.064 1.921 3.360; H -0.236 0.220 3.898; H 1.471 2.449 2.714; H -0.043 2.708 3.577; H 1.348 2.015 4.421; H 2.181 0.078 2.059; H 2.203 -0.287 3.795; H 1.264 -1.298 2.683"}}, {"species": "Cu(guan)", "name": "(N,N'-diisopropyl-2-dimethylamidoguanidinato)copper", "formula": "C9H20CuN3", "spin": "singlet", "spins_tried": ["singlet", "triplet"], "starts_relaxed": {"by the learned potential": 38, "by DFT, until clearly higher": 3}, "in_PBE0-D3(BJ)": {"bonds_to_the_centre": [{"ligand": "guan", "count": 1, "binds": "by 2 of its 2 possible donor atoms", "distances_Å": {"Cu–N": [1.994, 1.997]}, "sum_of_those_bonds'_orders": 0.68, "ligand's_intrinsic_charge_e": -0.62}], "angles_degrees": {"N–Cu–N": [69]}, "centre's_charge_e": {"intrinsic": 0.62, "Bader": 0.55}, "dipole_moment_D": 0.66, "highest_filled_level_eV": -5.2, "orbital_gap_eV": 3.71, "zero_point_energy_kJ_per_mol": 758.3, "entropy_at_298_K_J_per_mol_K": 540, "strongest_harmonic_infrared_bands_[cm⁻¹,km/mol]": [[1508, 582], [1565, 246], [3002, 161], [3041, 129], [3116, 133]], "atoms_Å": "Cu 0.000 0.000 0.000; C 0.665 2.971 -1.798; C 0.438 1.737 -2.651; C -0.943 1.773 -3.294; N 0.625 0.573 -1.808; C 0.403 -0.678 -2.227; N 0.630 -1.090 -3.523; C 1.649 -0.499 -4.343; C -0.280 -1.976 -4.198; N -0.054 -1.515 -1.295; C 0.245 -2.930 -1.295; C -1.007 -3.728 -0.970; C 1.349 -3.225 -0.287; H -0.074 3.008 -0.992; H 0.575 3.884 -2.391; H 1.657 2.944 -1.343; H 1.184 1.767 -3.455; H -1.105 0.907 -3.938; H -1.715 1.765 -2.519; H -1.073 2.674 -3.899; H 2.157 -1.286 -4.909; H 2.384 -0.002 -3.715; H 1.250 0.226 -5.066; H -0.706 -1.479 -5.079; H -1.096 -2.242 -3.531; H 0.213 -2.894 -4.537; H 0.614 -3.240 -2.279; H -1.398 -3.420 0.003; H -1.789 -3.552 -1.710; H -0.799 -4.799 -0.932; H 1.591 -4.291 -0.258; H 2.256 -2.670 -0.536; H 1.029 -2.919 0.713"}}, {"species": "guan", "name": "the neutral radical of the N,N'-diisopropyl-2-dimethylamidoguanidinato ligand", "formula": "C9H20N3", "smiles": "CC(C)[N]C(=NC(C)C)N(C)C", "spin": "doublet", "⟨S²⟩_in_ωB97M-V": 0.786}], "run_times": ["search over shapes, conformers and spins, with the learned potential OrbMol-v2, 3 runs (32 to 65 atoms): 177 to 1,168 s each on 4 vCPUs (AMD EPYC).", "PBE0-D3(BJ) relaxations and vibrations, in the DFT code (65 atoms): 3,021 s on 32 vCPUs (AMD EPYC).", "single points in four functionals, with PBE0's charges and bond orders, in the DFT code (65 atoms): 934 s on 32 vCPUs (AMD EPYC).", "PBE0-D3(BJ) relaxations and vibrations, in the DFT code, 2 runs (32 to 33 atoms): 231 to 613 s each on 16 vCPUs (AMD EPYC).", "single points in four functionals, with PBE0's charges and bond orders, in the DFT code, 2 runs (32 to 33 atoms): 90 to 573 s each on 16 vCPUs (AMD EPYC).", "PBE0-D3(BJ) single points of the two unrelaxed fragments, in the DFT code (33 atoms): 64 s on 16 vCPUs (AMD EPYC)."]}